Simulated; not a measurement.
{"material": "amorphous Sn₅₄Zn₃₁Zr₈In₇ oxide", "family": "amorphous oxide semiconductors", "design": {"base": "Sn", "second": "In", "second_percent": 7, "third": "Zr", "third_percent": 8, "fourth": "Zn", "fourth_percent": 31}, "nominal_atomic_percent": {"In": 2.64, "O": 62.34, "Sn": 20.34, "Zn": 11.68, "Zr": 3.01}, "method": "One cell of this glass, which learned potentials quenched from the melt and DFT then relaxed. One cell's values scatter about the glass's. Springs kept the hot anions from pairing. So fast a quench leaves more disorder than a real glass has, and the composition may really crystallise or unmix. VASP then calculated the cells in r²SCAN+rVV10 at one k-point, without spin. A cell counts as relaxed if no force is over 0.15 eV/Å. A learned potential proposes how the ions follow a strain or a field, and directions in which it slides are pinned. That can leave one cell's modulus a fifth too high. The moduli are Voigt's averages, an upper bound. Neighbours are counted within 1.32 times the cation's usual distance to its three nearest anions, and their means are over the cations. The mean bond length averages each kind of bond's median. The formation energy is from the elements' crystals and molecules, whose runs had their own cutoff and k-meshes, with no correction. The electrons' responses are plain r²SCAN's. The spectrum is of independent electrons on a finer mesh, with the empty bands raised by HSE06's shift. Tauc's line is fitted where α is 30,000 to 200,000 per cm, and no gap is given where it ends well below the cells' lowest transitions. The index is at 633 nm, from ε∞ in a finite field, with that spectrum's dispersion.", "check_against_measurements": {"summary": "Against measurements on dense films and bulk glasses of oxides and oxynitrides, this method's mean error, and its root-mean-square error in a change, were: density 1% low and 5% (45 cases); Young's modulus 18% low and 21% (29 cases); index 1% high and 3% (34 cases); dielectric constant κ 3% low and 37% (76 cases); Tauc gap 13% low and 23% (31 cases, and 1 with no value). Over amorphous materials of all sorts, they were 1% high and 2% for 50 bond lengths, and 1% high and 13% for 53 coordination numbers. No formation energy or thermal conductivity was compared.", "properties": {"density": {"bar": "met", "least_change_taken_as_resolved": "12%"}, "Young's modulus": {"bar": "missed, with an error in a change of 21% (23% among films), against a bar of 11% and 64% for predicting no change", "least_change_taken_as_resolved": "26%"}, "refractive index": {"bar": "missed, with an error in a change of 4.1% among films, against a bar of 3.5% and 19% for predicting no change", "least_change_taken_as_resolved": "7%"}, "dielectric constant κ": {"bar": "missed, with an error in a change of 37% (45% among films), against a bar of 15% and 90% for predicting no change", "least_change_taken_as_resolved": "57%"}, "mean bond length": {"bar": "missed, with an error in a change of 2.7% among films, against a bar of 2% and 22% for predicting no change", "least_change_taken_as_resolved": "4%"}, "mean coordination number": {"bar": "missed, with an error in a change of 13% (15% among films), against a bar of 10% and 69% for predicting no change", "least_change_taken_as_resolved": "17%"}}}, "atoms_in_the_cell": {"In": 4, "O": 63, "Sn": 20, "Zn": 11, "Zr": 3}, "density_g_per_cm3": 6.313, "youngs_modulus_gpa": 128.031, "mean_coordination": 5.5, "mean_bond_length_angstrom": 2.068, "formation_energy_ev_per_atom": -1.903, "bulk_modulus_gpa": 126.678, "shear_modulus_gpa": 48.076, "failures": [], "structure_from_the_learned_potential": {"cubic_cell_side_angstrom": 10.844, "positions_angstrom": {"In": [[8.806, 6.924, 10.144], [1.524, 0.943, 8.885], [3.855, 5.645, 5.636], [4.779, 0.215, 8.055]], "O": [[8.092, 8.879, 0.105], [2.013, 4.735, 2.164], [7.317, 4.802, 3.03], [1.923, 1.154, 4.816], [1.442, 4.215, 8.327], [3.503, 9.195, 5.355], [1.344, 3.986, 4.666], [2.513, 6.796, 4.079], [3.177, 1.622, 7.988], [3.656, 6.685, 9.653], [0.3, 9.288, 3.171], [4.19, 4.738, 3.713], [5.83, 2.158, 8.156], [2.765, 7.731, 1.331], [9.382, 9.049, 7.497], [6.597, 3.626, 10.35], [2.979, 10.446, 2.661], [8.235, 4.117, 7.559], [5.441, 6.937, 5.992], [3.629, 9.323, 8.288], [6.951, 9.436, 5.76], [0.47, 7.714, 5.823], [4.999, 0.746, 6.079], [6.542, 10.779, 1.569], [2.541, 6.589, 7.042], [6.201, 2.73, 1.918], [9.824, 0.553, 5.272], [5.181, 8.868, 0.327], [9.045, 10.783, 2.936], [8.067, 7.916, 2.666], [8.224, 6.605, 5.546], [10.312, 6.186, 8.645], [10.422, 6.161, 3.2], [0.165, 2.152, 7.325], [7.813, 6.963, 8.111], [1.152, 10.357, 7.174], [1.47, 8.125, 9.015], [10.449, 7.836, 0.517], [8.844, 2.482, 1.491], [2.153, 10.309, 10.486], [7.913, 1.057, 10.197], [5.418, 10.253, 3.758], [5.444, 5.091, 8.125], [10.407, 5.244, 6.243], [0.855, 1.749, 2.523], [3.919, 3.727, 9.826], [4.987, 0.709, 10.32], [4.21, 2.198, 3.797], [8.161, 1.026, 7.311], [1.313, 5.48, 10.719], [6.342, 9.837, 8.642], [0.969, 2.065, 10.609], [9.275, 5.309, 0.6], [7.136, 1.968, 4.316], [10.4, 0.164, 9.173], [9.445, 3.048, 9.519], [5.104, 7.547, 2.975], [3.175, 2.38, 1.237], [4.715, 5.045, 1.114], [5.915, 4.242, 5.74], [3.3, 3.758, 6.286], [10.486, 10.593, 0.828], [6.854, 6.27, 0.1]], "Sn": [[6.954, 5.593, 6.779], [9.875, 1.463, 10.794], [3.554, 6.129, 2.334], [1.695, 6.111, 8.901], [4.294, 3.324, 7.861], [7.683, 2.457, 8.675], [6.701, 10.28, 10.501], [7.613, 1.223, 2.561], [7.73, 4.246, 1.134], [4.933, 2.499, 0.33], [10.326, 4.038, 7.92], [5.507, 8.524, 4.77], [5.2, 5.482, 10.086], [3.783, 0.335, 4.552], [0.765, 5.919, 4.74], [0.155, 0.363, 3.771], [10.005, 0.16, 7.163], [9.69, 7.146, 6.892], [9.464, 9.088, 1.823], [5.836, 3.52, 3.892]], "Zn": [[6.53, 7.646, 1.508], [0.193, 5.961, 1.348], [4.746, 9.838, 1.991], [8.519, 6.293, 3.634], [7.42, 8.846, 7.496], [1.964, 0.693, 1.171], [0.285, 9.328, 10.159], [6.965, 0.591, 5.756], [1.653, 2.666, 6.186], [1.969, 3.728, 0.134], [2.071, 8.661, 2.901]], "Zr": [[2.215, 8.685, 6.914], [3.329, 8.642, 10.24], [2.39, 3.042, 3.207]]}}, "structure_relaxed_by_dft": {"cubic_cell_side_angstrom": 10.834, "positions_angstrom": {"In": [[8.799, 6.926, 10.136], [1.519, 0.947, 8.881], [3.846, 5.647, 5.618], [4.771, 0.214, 8.054]], "O": [[8.109, 8.878, 0.097], [2.003, 4.729, 2.161], [7.301, 4.802, 3.02], [1.92, 1.15, 4.807], [1.437, 4.199, 8.33], [3.509, 9.174, 5.34], [1.346, 3.987, 4.662], [2.498, 6.801, 4.055], [3.169, 1.625, 7.982], [3.658, 6.68, 9.628], [0.298, 9.271, 3.191], [4.174, 4.723, 3.704], [5.823, 2.158, 8.144], [2.77, 7.73, 1.328], [9.372, 9.041, 7.483], [6.597, 3.627, 10.334], [2.971, 10.432, 2.656], [8.22, 4.116, 7.551], [5.442, 6.932, 5.98], [3.637, 9.302, 8.28], [6.962, 9.421, 5.737], [0.473, 7.707, 5.818], [4.991, 0.741, 6.077], [6.539, 10.771, 1.562], [2.535, 6.579, 7.028], [6.187, 2.723, 1.916], [9.804, 0.554, 5.272], [5.181, 8.859, 0.327], [9.029, 10.771, 2.936], [8.043, 7.916, 2.669], [8.217, 6.6, 5.541], [10.306, 6.181, 8.641], [10.401, 6.16, 3.196], [0.16, 2.144, 7.321], [7.804, 6.95, 8.111], [1.152, 10.347, 7.16], [1.465, 8.12, 9.004], [10.445, 7.821, 0.528], [8.836, 2.487, 1.498], [2.157, 10.302, 10.463], [7.903, 1.06, 10.196], [5.415, 10.249, 3.741], [5.441, 5.086, 8.111], [10.394, 5.234, 6.24], [0.834, 1.759, 2.528], [3.914, 3.728, 9.812], [4.984, 0.707, 10.312], [4.204, 2.192, 3.802], [8.156, 1.036, 7.31], [1.345, 5.489, 10.716], [6.343, 9.832, 8.629], [0.97, 2.063, 10.608], [9.276, 5.3, 0.59], [7.135, 1.972, 4.315], [10.382, 0.158, 9.176], [9.442, 3.049, 9.517], [5.101, 7.512, 2.976], [3.174, 2.379, 1.241], [4.721, 5.039, 1.106], [5.919, 4.237, 5.728], [3.292, 3.764, 6.276], [10.484, 10.586, 0.844], [6.849, 6.275, 0.091]], "Sn": [[6.944, 5.592, 6.771], [9.865, 1.463, 10.795], [3.545, 6.114, 2.32], [1.687, 6.102, 8.889], [4.286, 3.321, 7.847], [7.674, 2.461, 8.674], [6.705, 10.262, 10.488], [7.602, 1.225, 2.56], [7.727, 4.246, 1.13], [4.927, 2.498, 0.326], [10.311, 4.03, 7.91], [5.517, 8.514, 4.743], [5.199, 5.483, 10.066], [3.78, 0.327, 4.55], [0.758, 5.913, 4.733], [0.144, 0.363, 3.77], [9.99, 0.157, 7.163], [9.683, 7.14, 6.885], [9.458, 9.072, 1.834], [5.828, 3.514, 3.885]], "Zn": [[6.504, 7.631, 1.513], [0.205, 5.947, 1.35], [4.737, 9.874, 1.965], [8.497, 6.285, 3.633], [7.401, 8.828, 7.482], [1.948, 0.684, 1.172], [0.275, 9.314, 10.154], [6.966, 0.591, 5.753], [1.653, 2.649, 6.176], [1.975, 3.721, 0.118], [2.079, 8.635, 2.938]], "Zr": [[2.222, 8.677, 6.914], [3.319, 8.626, 10.244], [2.387, 3.03, 3.201]]}}, "run_times": ["melt and quench on the learned potential PET-MAD-S 1.6 (with VASP's single points, to correct its pressure), 6 runs (98 to 101 atoms): 2,111 to 5,759 s each on 16 vCPUs (AMD EPYC, Intel Xeon).", "r²SCAN+rVV10 relaxation in VASP, 6 runs (98 to 101 atoms): 707 to 3,067 s each on 16 vCPUs (AMD EPYC, Intel Xeon).", "r²SCAN response to a field in VASP, 4 runs (98 to 101 atoms): 1,829 to 3,368 s each on 16 vCPUs (AMD EPYC, Intel Xeon).", "r²SCAN+rVV10 force constants in VASP, 4 runs (98 to 101 atoms): 1,453 to 2,172 s each on 16 vCPUs (Intel Xeon).", "r²SCAN+rVV10 elastic constants in VASP, 6 runs (98 to 101 atoms): 2,665 to 5,201 s each on 16 vCPUs (AMD EPYC, Intel Xeon).", "HSE06 levels in VASP, 4 runs (98 to 101 atoms): 255 to 412 s each on 16 vCPUs (AMD EPYC, Intel Xeon).", "r²SCAN optical spectrum in VASP, 4 runs (98 to 101 atoms): 1,224 to 2,675 s each on 16 vCPUs (AMD EPYC, Intel Xeon)."]}